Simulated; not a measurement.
{"formula": "PtAg6", "space_group": "R-3m", "property": "orbital make-up of the electronic states", "method": {"name": "r²SCAN, with Löwdin's projections of the states", "program": "our DFT code", "known_error": "In our tests on 61 crystals, our DFT code and VASP agreed within 0.05 eV on a centre and 1 point on a share nine times in ten, but another choice of orbitals often changes a share by 10 to 60% of itself, and typically moves a centre by 0.1 eV, or by 0.3 for an early metal's d and 0.7 for a metal's p."}, "notes": ["Our DFT code projects the states on free atoms' orbitals, made orthogonal by Löwdin's method, and our own script averages over energy, so counts and shares are approximate.", "A shell's centre is the mean energy of the middle 80% of its filled states, over all its element's atoms, and its marks are the means around their 10% and 90% points. Its count includes its share of the bonds, so a formally empty shell has one too.", "Energies are from the Fermi level, and states are counted down to −12 eV. A shell may have gaps between its marks, so its centre is a mean and needn't be a level. Weight in a distant band can pull a mark far out, and the centre too.", "Densities of states are of both spins, and are converged to about 5%, except beside narrow peaks and in dips. Those at the Fermi level are averaged over about 0.1 eV, so beside a steep edge they take in its tail.", "These states are calculated without spin–orbit coupling, which would split Pt 5d."], "caution": "Some of these results are doubtful; see the notes after them.", "values": {"filled_shells": {"Pt 5d": {"electrons_per_atom": 9.4, "centre_eV": -2.26, "lower_mark_eV": -5.1, "upper_mark_eV": -1.2}, "Ag 4d": {"electrons_per_atom": 9.9, "centre_eV": -4.66, "lower_mark_eV": -6.0, "upper_mark_eV": -3.2}}, "states_at_the_fermi_level_per_eV_per_atom": 0.25, "mean_states_per_eV_per_atom_in_ranges_from_the_fermi_level": {"−1.5 to 0 eV": 0.38, "−0.3 to 0 eV": 0.25, "0 to 0.3 eV": 0.27, "0 to 1.5 eV": 0.27}, "shares_at_the_fermi_level_percent": {"Pt 5d": 16, "Ag 4d": 14, "the rest": 70}, "states_at_the_fermi_level_per_eV_per_atom_of_its_element": {"Pt 5d": 0.28, "Ag 4d": 0.04}}, "structure": {"cell": {"a": 4.581, "c": 19.658}, "sites": [["Pt", "3a", 0, 0, 0], ["Ag", "6c", 0, 0, 0.1415], ["Ag", "6c", 0, 0, 0.2853], ["Ag", "6c", 0, 0, 0.4272]], "relaxed_in": "r²SCAN", "starting_structure": "a calculated one from the Alexandria database"}, "ground_state": {"method": "r²SCAN", "program": "our DFT code", "energy_above_hull_meV_per_atom": 49, "magnetic_order": "none"}, "notes_on_the_results": {"notes": ["Within 1.5 eV of the Fermi level the density of states, per eV and atom and averaged over about 0.1 eV, is highest (1.47) at the lower end of that range. Within 1.5 eV of the Fermi level it is lowest (0.23) at −0.70 eV.", "The rest of the states lies in shells that aren't named, such as most elements' outer s, or in no orbital, as between the atoms. At the Fermi level it is so large that the named shells are a poor description. Most metals' empty p shells aren't projected on, so their neighbours' counts and shares take in part of that weight."]}, "run_times": {"this_property": ["Our DFT code, r²SCAN single point with density of states (7 atoms, 9×9×9 k-mesh, 17×17×17 k-mesh for the density of states): 15 s on 16 vCPUs (AMD EPYC)."]}}